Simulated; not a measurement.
{"formula": "BiVO4", "space_group": "I4_1/amd", "property": "self-trapping of a carrier as a small polaron", "of": {"carrier": "hole"}, "method": {"name": "r²SCAN supercell at one k-point, searched from several distortions in PBEsol, with the carrier's self-interaction avoided by taking its energy from an orbital of the distorted, neutral cell and its forces from a run with a twentieth of it, and corrected for the cell's size", "program": "VASP 6.6.1, with our DFT code for the permittivities, and pydefect 0.10.1 for the correction", "known_error": "In 34 cases in oxides and halides, of which only three were free holes, it agreed with measurement on whether a carrier traps itself."}, "notes": ["A starting distortion around a single atom was calculated for O and Bi, and for no other element.", "The values leave out spin–orbit coupling.", "The remaining notes are on the crystal's structure and ground state.", "With spin–orbit coupling a gap in r²SCAN is usually too narrow, so it needn't be nearer the real one than the gap without."], "caution": "Some of these results are doubtful; see the notes after them.", "structure": {"origin_choice": 2, "cell": {"a": 7.303, "c": 6.441}, "sites": [["Bi", "4a", 0, 0.75, 0.125], ["V", "4b", 0, 0.25, 0.375], ["O", "16h", 0, 0.0689, 0.2059]], "relaxed_in": "r²SCAN", "starting_structure": "a measured one from the Crystallography Open Database"}, "values": {"trapping_energy_eV": 0.0}, "ground_state": {"method": "r²SCAN", "program": "our DFT code", "energy_above_hull_meV_per_atom": 0, "magnetic_order": "none"}, "notes_on_the_results": {"notes": ["The supercell has 48 atoms, and its images lie 9.7 Å apart. In that cell, at one mean-value k-point, away from Γ, VASP relaxed four starting distortions with PBEsol, and then with r²SCAN the two lowest that stayed localised and the likeliest that didn't. In r²SCAN, at that k-point, the undistorted cell's highest filled orbital is 70% on O, 19% on Bi and 10% on V, counting only what lies within spheres about the atoms.", "No self-trapped hole was found. Held on a single O (one with 2 Bi and 1 V neighbours), it costs 0.20 eV more than a free hole at the valence-band top, and is on the verge of spreading out. So the trapping energy is given as 0. A large polaron, wider than the cell, isn't ruled out.", "Another form of this crystal is 1 meV per atom lower, so this one may be unstable to a distortion that this supercell can't hold.", "The remaining notes are on the crystal's structure and ground state.", "Without spin–orbit coupling, a wide gap in r²SCAN of an oxide of Bi is typically within about 10% of the measured edge of absorption."]}, "run_times": {"this_property": ["Our DFT code, r²SCAN single point (12 atoms, 4×4×4 k-mesh): 8 s on 4 vCPUs (AMD EPYC).", "Our DFT code, r²SCAN DFPT Γ-point phonons, permittivity and Born charges with their ground state (12 atoms, 5×5×5 k-mesh, further k-points of its own for the field's response): 34 s on 16 vCPUs (AMD EPYC).", "pydefect, finite-size charge corrections, 5 runs: 2 to 3 s each on 4 vCPUs, summing to 11 s."]}}